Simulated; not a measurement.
{"material": "amorphous Sr₀.₆Nd₀.₄O₁.₂ on 4H-SiC", "family": "amorphous insulators on GaN and silicon carbide", "design": {"channel": "4H-SiC", "host": "Sr", "guest": "Nd", "share": 0.4, "nitrogen": 0}, "what": "one cell of amorphous Sr₀.₆Nd₀.₄O₁.₂", "formula": "Nd18Sr27O54", "method": "Quenched from the melt with the learned potential PET-MAD, which also gave the vibrations, and relaxed with its cell in r²SCAN (our DFT code). The gap with vibrations is from one snapshot, so its difference from the gap at rest is noisy. A gap is at Γ. It passes over one filled level for every 20 anions, and up to as many empty ones that are spread over fewer than ten atoms. The optical permittivity is from r²SCAN in VASP.", "check_against_measurements": {"summary": "Barriers for holes were compared with 18 photoemission values from three groups, mostly of simple oxides on GaN. A change of insulator within one group's values was 0.63 eV off, against 1.03 eV for predicting no change, but among the metal oxides alone it was hardly better than predicting no change. Barriers for electrons failed the same check (1.6 eV off, no better than no change), and oxynitrides, the interface's own dipole and the other properties are unchecked.", "properties": {"barrier for holes": {"bar": "missed, with an error in a change of 0.63 eV, where 0.5 was allowed and predicting no change gives 1.03", "least_change_taken_as_resolved": "0.65 eV"}}, "failed": {"barrier for electrons": "an error in a change of 1.63 eV, against a bar of 0.50 and 1.60 for predicting no change"}}, "known_limit": "Against 12 measured cases on GaN and SiC, ten of this method's conduction edges were within about 0.8 eV, as often high as low. MgO's was about 3 eV too low, and that of an oxide of Al and Ti 1.5 eV too high. So a change in the barrier for electrons between insulators was no better than predicting none. Where our DFT code holds a lanthanide's 4f shell in the core, it uses pslibrary's PAW files with an added f projector. That projector was set by agreement with VASP, so a repeat in VASP isn't wholly independent.", "caveats": ["The learned potential treated Nd as La. DFT has Nd with its 4f shell in the core, so the edges leave out any 4f levels.", "By our own rule, a cell is partly crystallised if its cations' strongest Bragg peak is over half a perfect crystal's. Glassy ones have 0.15 to 0.4 of it, and some lie between.", "The hybrid's gaps of these glasses can miss those of real films by about 2 eV either way. Silica's is 9.9 eV against a measured 8.9 (Afanas'ev and Stesmans, 2000), and MgO's barriers on GaN are 2.3 eV for holes and 0.1 for electrons, against a measured 1.2 and 2.8 (Supardan and colleagues, 2019)."], "quench_ps": 14.1, "partly_crystallised": false, "density_g_cm3": 4.971, "optical_permittivity_zz": 3.537, "gap_ev": {"r2scan": 2.868, "hse06": 3.79, "dielectric_dependent_pbe0": 4.786, "dielectric_dependent_pbe0_with_vibrations": 4.567}, "cations": {"Nd": {"anions_around": 5.5, "median_bond_angstrom": 2.365}, "Sr": {"anions_around": 5.148, "median_bond_angstrom": 2.502}}, "largest_force_left_ev_angstrom": 0.022, "structure_from_learned_potential": {"lattice_angstrom": [[12.554, 0.0, 0.0], [0.0, 12.554, 0.0], [0.0, 0.0, 12.554]], "sites_fractional": [["Nd", 0.3341, 0.1723, 0.7251], ["O", 0.962, 0.0127, 0.6837], ["O", 0.4019, 0.5796, 0.5089], ["Sr", 0.5875, 0.5782, 0.2178], ["Nd", 0.5702, 0.3193, 0.717], ["Sr", 0.643, 0.7955, 0.7777], ["Sr", 0.8236, 0.1377, 0.6899], ["Nd", 0.6379, 0.2636, 0.1455], ["O", 0.8234, 0.1284, 0.5009], ["O", 0.1388, 0.181, 0.3482], ["O", 0.6613, 0.6214, 0.7102], ["Sr", 0.3686, 0.7847, 0.544], ["O", 0.757, 0.3242, 0.6978], ["Sr", 0.8718, 0.9151, 0.5469], ["O", 0.8067, 0.5077, 0.8941], ["Sr", 0.8221, 0.5147, 0.7018], ["Sr", 0.032, 0.1439, 0.5056], ["O", 0.6804, 0.7454, 0.186], ["Nd", 0.5753, 0.9926, 0.5818], ["Sr", 0.402, 0.3614, 0.4884], ["O", 0.2418, 0.8352, 0.67], ["O", 0.2891, 0.0295, 0.2226], ["Sr", 0.3234, 0.8374, 0.2175], ["O", 0.3067, 0.2116, 0.9014], ["Sr", 0.7854, 0.3138, 0.8947], ["Nd", 0.317, 0.0744, 0.026], ["Sr", 0.0831, 0.0385, 0.2275], ["O", 0.1646, 0.1816, 0.1], ["Sr", 0.0942, 0.71, 0.688], ["Nd", 0.0583, 0.5861, 0.1878], ["Nd", 0.5742, 0.8447, 0.053], ["O", 0.9195, 0.1355, 0.2431], ["Sr", 0.9951, 0.3131, 0.2719], ["O", 0.264, 0.7879, 0.3869], ["Nd", 0.5821, 0.5721, 0.5537], ["Nd", 0.2721, 0.2444, 0.2496], ["O", 0.8122, 0.2901, 0.0844], ["Nd", 0.8651, 0.1059, 0.0651], ["O", 0.4727, 0.9747, 0.9454], ["O", 0.4951, 0.8553, 0.6782], ["Nd", 0.6208, 0.0636, 0.8729], ["O", 0.5055, 0.9088, 0.2087], ["O", 0.6131, 0.4474, 0.0807], ["O", 0.2088, 0.1045, 0.6168], ["O", 0.7138, 0.8879, 0.9417], ["Sr", 0.8303, 0.4849, 0.0879], ["Sr", 0.3357, 0.6236, 0.032], ["Sr", 0.6183, 0.562, 0.9033], ["O", 0.6054, 0.2428, 0.9034], ["O", 0.7005, 0.0803, 0.1432], ["Sr", 0.2686, 0.0385, 0.4398], ["Sr", 0.8555, 0.8064, 0.1241], ["Sr", 0.986, 0.584, 0.8942], ["O", 0.2344, 0.944, 0.9144], ["O", 0.0054, 0.7837, 0.8288], ["Sr", 0.1026, 0.8128, 0.9918], ["Nd", 0.0779, 0.7865, 0.4014], ["O", 0.2595, 0.6782, 0.8547], ["O", 0.7025, 0.9228, 0.4318], ["O", 0.9704, 0.9502, 0.0548], ["O", 0.2938, 0.4525, 0.9601], ["O", 0.0178, 0.4514, 0.0358], ["O", 0.0269, 0.528, 0.6975], ["O", 0.6638, 0.227, 0.3244], ["O", 0.0408, 0.9649, 0.4185], ["O", 0.8277, 0.5108, 0.5111], ["Sr", 0.2973, 0.6012, 0.3411], ["O", 0.5806, 0.392, 0.5417], ["Nd", 0.5837, 0.8178, 0.3414], ["Nd", 0.8338, 0.6401, 0.382], ["O", 0.3777, 0.1978, 0.3973], ["Nd", 0.7726, 0.0798, 0.3341], ["O", 0.3642, 0.3346, 0.6663], ["Nd", 0.3581, 0.8284, 0.8267], ["O", 0.9511, 0.7313, 0.5258], ["O", 0.1822, 0.4073, 0.2001], ["O", 0.5234, 0.1286, 0.7049], ["Sr", 0.8817, 0.9272, 0.8481], ["O", 0.7172, 0.9623, 0.7027], ["O", 0.5008, 0.7226, 0.9297], ["Sr", 0.1336, 0.9753, 0.7385], ["O", 0.428, 0.6658, 0.2098], ["O", 0.1107, 0.5869, 0.3893], ["O", 0.8096, 0.1171, 0.8848], ["O", 0.1944, 0.7084, 0.1361], ["Sr", 0.4491, 0.3385, 0.9764], ["O", 0.9715, 0.3257, 0.4637], ["O", 0.4986, 0.4496, 0.8188], ["Nd", 0.0182, 0.4867, 0.5153], ["O", 0.9568, 0.6688, 0.0576], ["O", 0.8951, 0.5039, 0.2702], ["Nd", 0.1586, 0.3466, 0.0148], ["O", 0.4597, 0.9395, 0.4466], ["O", 0.6428, 0.645, 0.3977], ["Sr", 0.7643, 0.3255, 0.4805], ["O", 0.9513, 0.7415, 0.2781], ["Sr", 0.4847, 0.0833, 0.2817], ["Sr", 0.3213, 0.5007, 0.7766], ["O", 0.4421, 0.2111, 0.1326]]}, "structure_after_r2scan": {"lattice_angstrom": [[12.585, -0.11, -0.221], [-0.11, 12.444, -0.255], [-0.221, -0.255, 12.436]], "sites_fractional": [["Nd", 0.3463, 0.1726, 0.7152], ["O", 0.9644, 0.0, 0.6908], ["O", 0.4145, 0.5739, 0.504], ["Sr", 0.5804, 0.5789, 0.2137], ["Nd", 0.5756, 0.3204, 0.7171], ["Sr", 0.6387, 0.798, 0.7813], ["Sr", 0.8369, 0.1382, 0.6914], ["Nd", 0.6364, 0.2531, 0.1462], ["O", 0.8312, 0.1169, 0.5003], ["O", 0.1197, 0.2029, 0.3292], ["O", 0.6635, 0.6227, 0.7144], ["Sr", 0.3671, 0.7734, 0.5443], ["O", 0.7598, 0.3193, 0.701], ["Sr", 0.8559, 0.9134, 0.5517], ["O", 0.8107, 0.5011, 0.8995], ["Sr", 0.8239, 0.5131, 0.7053], ["Sr", 0.0351, 0.1525, 0.4895], ["O", 0.6721, 0.7501, 0.1768], ["Nd", 0.5729, 0.9836, 0.5765], ["Sr", 0.4043, 0.3656, 0.4886], ["O", 0.242, 0.841, 0.6694], ["O", 0.2846, 0.0352, 0.2223], ["Sr", 0.3115, 0.8384, 0.2236], ["O", 0.3232, 0.2017, 0.8902], ["Sr", 0.7849, 0.3081, 0.904], ["Nd", 0.3261, 0.0806, 0.0233], ["Sr", 0.0803, 0.0392, 0.2185], ["O", 0.1846, 0.191, 0.0887], ["Sr", 0.1093, 0.7018, 0.7086], ["Nd", 0.0457, 0.6021, 0.1988], ["Nd", 0.5787, 0.8684, 0.0515], ["O", 0.9069, 0.1125, 0.2413], ["Sr", 0.9683, 0.3048, 0.2597], ["O", 0.2542, 0.7851, 0.3904], ["Nd", 0.5995, 0.5697, 0.5463], ["Nd", 0.2732, 0.2356, 0.2565], ["O", 0.8146, 0.2749, 0.0957], ["Nd", 0.8396, 0.0845, 0.0631], ["O", 0.4783, 0.9794, 0.9327], ["O", 0.4924, 0.8611, 0.6812], ["Nd", 0.6214, 0.0628, 0.855], ["O", 0.4884, 0.9119, 0.1986], ["O", 0.622, 0.4364, 0.0881], ["O", 0.2077, 0.1104, 0.6133], ["O", 0.7215, 0.9035, 0.9456], ["Sr", 0.8257, 0.4806, 0.0989], ["Sr", 0.3361, 0.6344, 0.029], ["Sr", 0.6297, 0.5717, 0.9093], ["O", 0.6068, 0.2373, 0.9031], ["O", 0.6819, 0.0616, 0.1428], ["Sr", 0.2684, 0.0239, 0.4426], ["Sr", 0.8506, 0.8085, 0.1241], ["Sr", 0.988, 0.5753, 0.91], ["O", 0.2398, 0.9397, 0.9176], ["O", 0.0008, 0.7632, 0.8433], ["Sr", 0.106, 0.8231, 0.9941], ["Nd", 0.0753, 0.7911, 0.4161], ["O", 0.2648, 0.6797, 0.8446], ["O", 0.6898, 0.9242, 0.4254], ["O", 0.9673, 0.9501, 0.0479], ["O", 0.3029, 0.4587, 0.9552], ["O", 0.0259, 0.4492, 0.0709], ["O", 0.0188, 0.528, 0.6828], ["O", 0.6626, 0.2223, 0.3248], ["O", 0.076, 0.9724, 0.4073], ["O", 0.7995, 0.5227, 0.509], ["Sr", 0.2929, 0.5896, 0.3341], ["O", 0.5839, 0.3902, 0.5455], ["Nd", 0.5658, 0.8147, 0.3286], ["Nd", 0.8227, 0.6554, 0.3804], ["O", 0.3757, 0.1904, 0.406], ["Nd", 0.7628, 0.0732, 0.3333], ["O", 0.3802, 0.3358, 0.6681], ["Nd", 0.3629, 0.8361, 0.8264], ["O", 0.9363, 0.7322, 0.5187], ["O", 0.2489, 0.4168, 0.2102], ["O", 0.5303, 0.1291, 0.6914], ["Sr", 0.8866, 0.9195, 0.8474], ["O", 0.7182, 0.9577, 0.6959], ["O", 0.504, 0.7346, 0.9304], ["Sr", 0.1418, 0.9886, 0.738], ["O", 0.4259, 0.6749, 0.2216], ["O", 0.1061, 0.5914, 0.3888], ["O", 0.8097, 0.1155, 0.8812], ["O", 0.1857, 0.7052, 0.1279], ["Sr", 0.4547, 0.3384, 0.9761], ["O", 0.954, 0.3309, 0.4547], ["O", 0.5135, 0.4495, 0.8291], ["Nd", 0.9923, 0.5015, 0.4986], ["O", 0.9294, 0.6555, 0.0676], ["O", 0.8918, 0.5149, 0.284], ["Nd", 0.1805, 0.3657, 0.0435], ["O", 0.4535, 0.923, 0.4421], ["O", 0.6377, 0.6545, 0.3915], ["Sr", 0.7592, 0.321, 0.485], ["O", 0.9526, 0.7545, 0.2814], ["Sr", 0.4828, 0.0842, 0.2854], ["Sr", 0.3392, 0.5004, 0.7753], ["O", 0.4489, 0.2071, 0.1328]]}, "run_times": ["r²SCAN and HSE06 on the channel's crystal in our DFT code (8 atoms): 8 s on 16 vCPUs (Intel Xeon).", "melt, quench and vibrations of the glass with PET-MAD, 6 runs (99 atoms): 884 to 2,202 s each on 4 vCPUs (AMD EPYC, Intel Xeon).", "r²SCAN relaxation of the glass in our DFT code, 6 runs (99 atoms): 214 to 809 s each on 16 vCPUs (Intel Xeon).", "levels of the glass in our DFT code, once with HSE06 and twice with dielectric-dependent PBE0, 6 runs (99 atoms): 488 to 897 s each on 16 vCPUs (Intel Xeon).", "melt and quench of the insulator on the channel with PET-MAD, 10 runs (268 atoms): 510 to 2,412 s each on 16 vCPUs (AMD EPYC, Intel Xeon).", "r²SCAN relaxation of the stack in our DFT code, 10 runs (364 atoms): 278 to 794 s each on 16 vCPUs (Intel Xeon)."]}